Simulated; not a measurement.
{"formula": "Bi2S3", "space_group": "Pnma", "property": "electronic permittivity and Born charges", "method": {"name": "HSE06 perturbation theory, with the ions held, on the structure from r²SCAN+rVV10", "program": "our DFT code", "known_error": "In our tests of HSE06 on 19 crystals without moments, the electronic permittivity was typically 2% from the measured one, and at worst 35% too low."}, "notes": ["The structure's stability wasn't tested in HSE06.", "The values leave out spin–orbit coupling.", "The remaining notes are on the crystal's structure and ground state.", "Without spin–orbit coupling, the gap in r²SCAN+rVV10 of a compound of Pb, Bi or Po can be far wider than the real one, as it is in PbTe and Bi₂Te₃.", "With spin–orbit coupling a gap in r²SCAN+rVV10 is usually too narrow, so it needn't be nearer the real one than the gap without."], "caution": "Some of these results are doubtful; see the notes after them.", "values": {"electronic_permittivity": null, "refractive_index": null, "principal_refractive_indices": null, "birefringence": null, "reflectance_below_the_gap": null, "electronic_polarisability_Å3_per_formula_unit": null, "electronic_permittivity_tensor": null, "born_charges_e": null}, "structure": {"cell": {"a": 11.361, "b": 3.987, "c": 11.076}, "sites": [["Bi", "4c", 0.0132, 0.25, 0.1742], ["Bi", "4c", 0.3393, 0.25, 0.9672], ["S", "4c", 0.0491, 0.25, 0.6286], ["S", "4c", 0.2141, 0.25, 0.3067], ["S", "4c", 0.3784, 0.25, 0.5573]], "relaxed_in": "r²SCAN+rVV10", "starting_structure": "a measured one from the Crystallography Open Database"}, "ground_state": {"method": "r²SCAN+rVV10", "program": "our DFT code", "energy_above_hull_meV_per_atom": 0, "magnetic_order": "none"}, "notes_on_the_results": {"notes": ["The numbers that follow are only as calculated, and are too unsure to count as results. The response to a field didn't converge with the k-points of our usual mesh, and a run on a finer one gave no result.", "Electronic permittivity ε∞, with the ions held: 8.46 along a, 11.56 along b and 11.11 along c, with a mean of 10.38. Well below the gap and above the vibrations, the mean gives a refractive index of 3.221, and the birefringence is 0.491. Light that passes straight through the layers has indices of 3.333 and 3.400, which differ by 0.066.", "Born charges in e, as means over directions: Bi1 +5.39 (principal values +3.35, +5.61 and +7.22), Bi2 +4.93 (principal values +3.71, +4.42 and +6.66), S1 −3.56 (principal values −4.40, −4.15 and −2.13), S2 −3.17 (principal values −3.71, −3.64 and −2.15), S3 −3.59 (principal values −4.47, −4.18 and −2.13).", "The remaining notes are on the crystal's structure and ground state.", "Only estimates put some other structures of this formula higher, so one may still be lower. They rest partly on a stored DFT result in ABINIT's r²SCAN, shifted by a fit to the scale of our DFT code's r²SCAN+rVV10, and partly on a structure that a learned potential relaxed, and DFT didn't."]}, "run_times": {"this_property": ["Our DFT code, HSE06 single point (20 atoms, 12 k-points): 77 s on 16 vCPUs (Intel Xeon).", "Our DFT code, HSE06 DFPT permittivity and Born charges with their ground state (20 atoms, 12 k-points): 40 min on 16 vCPUs (AMD EPYC).", "Our DFT code, r²SCAN DFPT permittivity and Born charges with their ground state, 2 runs (20 atoms): 96 s (12 k-points) and 20 min (32 k-points, 160-point k-mesh for the field's response in a reduced basis) on 16 vCPUs.", "Our DFT code, HSE06 DFPT permittivity and Born charges with their ground state, unfinished (20 atoms, 32 k-points): 5.0 h on 16 vCPUs (Intel Xeon).", "Together these used 97 vCPU-hours."]}}